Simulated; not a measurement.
{"material": "amorphous Al₀.₅Ti₀.₅O₁.₅N₀.₁₇ on GaN", "family": "amorphous insulators on GaN and silicon carbide", "design": {"channel": "GaN", "host": "Al", "guest": "Ti", "share": 0.5, "nitrogen": 0.1}, "what": "one periodic stack of amorphous Al₀.₅Ti₀.₅O₁.₅N₀.₁₇ and GaN(0001), with two interfaces", "formula": "Al22Ga120Ti22H18N128O74", "method": "Quenched from the melt with the learned potential PET-MAD, and partly relaxed in r²SCAN with the channel's inner planes held. The barriers use this stack's line-up, HSE06 edges for the channel, and dielectric-dependent PBE0 edges for the vibrating glass. The channel is two mirrored halves, whose backs are capped with hydrogen and face each other across a gap.", "check_against_measurements": {"summary": "Barriers for holes were compared with 18 photoemission values from three groups, mostly of simple oxides on GaN. A change of insulator within one group's values was 0.63 eV off, against 1.03 eV for predicting no change, but among the metal oxides alone it was hardly better than predicting no change. Barriers for electrons failed the same check (1.6 eV off, no better than no change), and oxynitrides, the interface's own dipole and the other properties are unchecked.", "properties": {"barrier for holes": {"bar": "missed, with an error in a change of 0.63 eV, where 0.5 was allowed and predicting no change gives 1.03", "least_change_taken_as_resolved": "0.65 eV"}}, "failed": {"barrier for electrons": "an error in a change of 1.63 eV, against a bar of 0.50 and 1.60 for predicting no change"}}, "known_limit": "Against 12 measured cases on GaN and SiC, ten of this method's conduction edges were within about 0.8 eV, as often high as low. MgO's was about 3 eV too low, and that of an oxide of Al and Ti 1.5 eV too high. So a change in the barrier for electrons between insulators was no better than predicting none.", "caveats": ["By our own rule, a cell is partly crystallised if its cations' strongest Bragg peak is over half a perfect crystal's. Glassy ones have 0.15 to 0.4 of it, and some lie between.", "The hybrid's gaps of these glasses can miss those of real films by about 2 eV either way. Silica's is 9.9 eV against a measured 8.9 (Afanas'ev and Stesmans, 2000), and MgO's barriers on GaN are 2.3 eV for holes and 0.1 for electrons, against a measured 1.2 and 2.8 (Supardan and colleagues, 2019)."], "why_null": "On GaN, this method put the conduction edge about 3 eV too low for MgO, and 1.5 eV too high for an oxide of Al and Ti, so it gives no barrier for electrons for insulators like those.", "against_photoemission": "This very pair wasn't compared. In the check's Al₀.₆₄Ti₀.₃₆O₁.₆₈ on GaN, the insulator's conduction edge over the channel's valence edge is 1.55 eV above one group's measured value, and the barrier for holes is 0.66 eV above one group's measured value. Nitrogen moves the valence edge, and this design may miss by another amount.", "quench_ps": 13.8, "partly_crystallised": false, "strongest_bragg_peak_of_the_cations": 0.289, "barriers_ev": {"electrons": null, "holes": 0.324}, "r2scan_gap_at_one_k_point_ev": 1.497, "largest_force_left_ev_angstrom": 0.099, "structure_from_learned_potential": {"lattice_angstrom": [[9.567, 5.524, 0.0], [-9.567, 5.524, 0.0], [0.0, 0.0, 45.369]], "sites_fractional": [["Ga", 0.9986, 0.5023, 0.6147], ["Ga", 0.1681, 0.8331, 0.6197], ["Ga", 0.0001, 0.9986, 0.619], ["Ga", 0.1616, 0.3364, 0.6191], ["Ga", 0.3326, 0.669, 0.6165], ["Ga", 0.3315, 0.1661, 0.6199], ["Ga", 0.4973, 0.5015, 0.6168], ["Ga", 0.6628, 0.8312, 0.6167], ["Ga", 0.5048, 0.0092, 0.6228], ["Ga", 0.6679, 0.3359, 0.6164], ["Ga", 0.8305, 0.6671, 0.6168], ["Ga", 0.8298, 0.1582, 0.6174], ["N", 0.1666, 0.6699, 0.603], ["N", 0.3347, 0.0005, 0.6059], ["N", 0.1652, 0.1697, 0.6055], ["N", 0.3289, 0.4989, 0.6036], ["N", 0.499, 0.8399, 0.605], ["N", 0.4973, 0.3331, 0.6048], ["N", 0.6638, 0.6659, 0.6029], ["N", 0.8338, 0.9955, 0.6034], ["N", 0.6686, 0.1681, 0.6041], ["N", 0.8317, 0.5021, 0.6024], ["N", 0.0017, 0.8329, 0.6047], ["N", 0.9938, 0.3305, 0.6041], ["Ga", 0.1671, 0.6681, 0.5605], ["Ga", 0.3342, 0.9998, 0.5624], ["Ga", 0.1667, 0.1672, 0.562], ["Ga", 0.3323, 0.4995, 0.5609], ["Ga", 0.4999, 0.8353, 0.5617], ["Ga", 0.4991, 0.3329, 0.5614], ["Ga", 0.6664, 0.6666, 0.5605], ["Ga", 0.834, 0.9993, 0.5608], ["Ga", 0.6665, 0.1659, 0.5613], ["Ga", 0.8328, 0.5003, 0.5602], ["Ga", 0.0008, 0.8334, 0.5615], ["Ga", 0.9993, 0.3324, 0.561], ["N", 0.0, 0.5, 0.5471], ["N", 0.1667, 0.8333, 0.5471], ["N", 0.0, 0.0, 0.5471], ["N", 0.1667, 0.3333, 0.5471], ["N", 0.3333, 0.6667, 0.5471], ["N", 0.3333, 0.1667, 0.5471], ["N", 0.5, 0.5, 0.5471], ["N", 0.6667, 0.8333, 0.5471], ["N", 0.5, 0.0, 0.5471], ["N", 0.6667, 0.3333, 0.5471], ["N", 0.8333, 0.6667, 0.5471], ["N", 0.8333, 0.1667, 0.5471], ["Ga", 0.0, 0.5, 0.5039], ["Ga", 0.1667, 0.8333, 0.5039], ["Ga", 0.0, 0.0, 0.5039], ["Ga", 0.1667, 0.3333, 0.5039], ["Ga", 0.3333, 0.6667, 0.5039], ["Ga", 0.3333, 0.1667, 0.5039], ["Ga", 0.5, 0.5, 0.5039], ["Ga", 0.6667, 0.8333, 0.5039], ["Ga", 0.5, 0.0, 0.5039], ["Ga", 0.6667, 0.3333, 0.5039], ["Ga", 0.8333, 0.6667, 0.5039], ["Ga", 0.8333, 0.1667, 0.5039], ["N", 0.1667, 0.6667, 0.4898], ["N", 0.3333, 1.0, 0.4898], ["N", 0.1667, 0.1667, 0.4898], ["N", 0.3333, 0.5, 0.4898], ["N", 0.5, 0.8333, 0.4898], ["N", 0.5, 0.3333, 0.4898], ["N", 0.6667, 0.6667, 0.4898], ["N", 0.8333, 1.0, 0.4898], ["N", 0.6667, 0.1667, 0.4898], ["N", 0.8333, 0.5, 0.4898], ["N", 0.0, 0.8333, 0.4898], ["N", 1.0, 0.3333, 0.4898], ["Ga", 0.1667, 0.6667, 0.4467], ["Ga", 0.3333, 1.0, 0.4467], ["Ga", 0.1667, 0.1667, 0.4467], ["Ga", 0.3333, 0.5, 0.4467], ["Ga", 0.5, 0.8333, 0.4467], ["Ga", 0.5, 0.3333, 0.4467], ["Ga", 0.6667, 0.6667, 0.4467], ["Ga", 0.8333, 1.0, 0.4467], ["Ga", 0.6667, 0.1667, 0.4467], ["Ga", 0.8333, 0.5, 0.4467], ["Ga", 0.0, 0.8333, 0.4467], ["Ga", 1.0, 0.3333, 0.4467], ["N", 0.0, 0.5, 0.4326], ["N", 0.1667, 0.8333, 0.4326], ["N", 0.0, 0.0, 0.4326], ["N", 0.1667, 0.3333, 0.4326], ["N", 0.3333, 0.6667, 0.4326], ["N", 0.3333, 0.1667, 0.4326], ["N", 0.5, 0.5, 0.4326], ["N", 0.6667, 0.8333, 0.4326], ["N", 0.5, 0.0, 0.4326], ["N", 0.6667, 0.3333, 0.4326], ["N", 0.8333, 0.6667, 0.4326], ["N", 0.8333, 0.1667, 0.4326], ["Ga", 0.0, 0.5, 0.3895], ["Ga", 0.1667, 0.8333, 0.3895], ["Ga", 0.0, 0.0, 0.3895], ["Ga", 0.1667, 0.3333, 0.3895], ["Ga", 0.3333, 0.6667, 0.3895], ["Ga", 0.3333, 0.1667, 0.3895], ["Ga", 0.5, 0.5, 0.3895], ["Ga", 0.6667, 0.8333, 0.3895], ["Ga", 0.5, 0.0, 0.3895], ["Ga", 0.6667, 0.3333, 0.3895], ["Ga", 0.8333, 0.6667, 0.3895], ["Ga", 0.8333, 0.1667, 0.3895], ["N", 0.1667, 0.6667, 0.3753], ["N", 0.3333, 1.0, 0.3753], ["N", 0.1667, 0.1667, 0.3753], ["N", 0.3333, 0.5, 0.3753], ["N", 0.5, 0.8333, 0.3753], ["N", 0.5, 0.3333, 0.3753], ["N", 0.6667, 0.6667, 0.3753], ["N", 0.8333, 1.0, 0.3753], ["N", 0.6667, 0.1667, 0.3753], ["N", 0.8333, 0.5, 0.3753], ["N", 0.0, 0.8333, 0.3753], ["N", 1.0, 0.3333, 0.3753], ["H", 0.3333, 1.0, 0.3529], ["H", 0.1667, 0.1667, 0.3529], ["H", 0.3333, 0.5, 0.3529], ["H", 0.5, 0.8333, 0.3529], ["H", 0.6667, 0.6667, 0.3529], ["H", 0.6667, 0.1667, 0.3529], ["H", 0.8333, 0.5, 0.3529], ["H", 0.0, 0.8333, 0.3529], ["H", 1.0, 0.3333, 0.3529], ["Ga", 0.0078, 0.5106, 0.9974], ["Ga", 0.1684, 0.837, 0.0003], ["Ga", 0.0054, 0.007, 0.0012], ["Ga", 0.1664, 0.3336, 0.0024], ["Ga", 0.338, 0.6677, 0.0014], ["Ga", 0.3375, 0.1705, 0.002], ["Ga", 0.501, 0.5018, 0.9987], ["Ga", 0.6699, 0.8402, 0.9971], ["Ga", 0.5004, 0.0021, 0.0022], ["Ga", 0.6666, 0.3367, 0.998], ["Ga", 0.8348, 0.6738, 0.0023], ["Ga", 0.8321, 0.1726, 0.0011], ["N", 0.1725, 0.6725, 0.0141], ["N", 0.3336, 0.0023, 0.015], ["N", 0.1703, 0.1701, 0.0156], ["N", 0.3347, 0.4997, 0.0146], ["N", 0.5042, 0.8364, 0.0146], ["N", 0.5038, 0.3387, 0.0142], ["N", 0.6634, 0.6707, 0.0133], ["N", 0.836, 0.0049, 0.013], ["N", 0.6646, 0.1712, 0.0148], ["N", 0.8364, 0.5038, 0.0121], ["N", 0.0047, 0.8397, 0.0155], ["N", 0.0015, 0.3407, 0.0133], ["Ga", 0.1673, 0.6673, 0.0571], ["Ga", 0.333, 0.9998, 0.0577], ["Ga", 0.1671, 0.1668, 0.0581], ["Ga", 0.3343, 0.5, 0.0575], ["Ga", 0.5011, 0.8336, 0.0573], ["Ga", 0.5012, 0.3347, 0.0571], ["Ga", 0.6651, 0.6672, 0.0567], ["Ga", 0.8331, 0.9999, 0.0568], ["Ga", 0.666, 0.1676, 0.0575], ["Ga", 0.8339, 0.4998, 0.0564], ["Ga", 0.0014, 0.8345, 0.0579], ["Ga", 0.0003, 0.335, 0.057], ["N", 0.0, 0.5, 0.0714], ["N", 0.1667, 0.8333, 0.0714], ["N", 0.0, 0.0, 0.0714], ["N", 0.1667, 0.3333, 0.0714], ["N", 0.3333, 0.6667, 0.0714], ["N", 0.3333, 0.1667, 0.0714], ["N", 0.5, 0.5, 0.0714], ["N", 0.6667, 0.8333, 0.0714], ["N", 0.5, 0.0, 0.0714], ["N", 0.6667, 0.3333, 0.0714], ["N", 0.8333, 0.6667, 0.0714], ["N", 0.8333, 0.1667, 0.0714], ["Ga", 0.0, 0.5, 0.1145], ["Ga", 0.1667, 0.8333, 0.1145], ["Ga", 0.0, 0.0, 0.1145], ["Ga", 0.1667, 0.3333, 0.1145], ["Ga", 0.3333, 0.6667, 0.1145], ["Ga", 0.3333, 0.1667, 0.1145], ["Ga", 0.5, 0.5, 0.1145], ["Ga", 0.6667, 0.8333, 0.1145], ["Ga", 0.5, 0.0, 0.1145], ["Ga", 0.6667, 0.3333, 0.1145], ["Ga", 0.8333, 0.6667, 0.1145], ["Ga", 0.8333, 0.1667, 0.1145], ["N", 0.1667, 0.6667, 0.1286], ["N", 0.3333, 1.0, 0.1286], ["N", 0.1667, 0.1667, 0.1286], ["N", 0.3333, 0.5, 0.1286], ["N", 0.5, 0.8333, 0.1286], ["N", 0.5, 0.3333, 0.1286], ["N", 0.6667, 0.6667, 0.1286], ["N", 0.8333, 1.0, 0.1286], ["N", 0.6667, 0.1667, 0.1286], ["N", 0.8333, 0.5, 0.1286], ["N", 0.0, 0.8333, 0.1286], ["N", 1.0, 0.3333, 0.1286], ["Ga", 0.1667, 0.6667, 0.1717], ["Ga", 0.3333, 1.0, 0.1717], ["Ga", 0.1667, 0.1667, 0.1717], ["Ga", 0.3333, 0.5, 0.1717], ["Ga", 0.5, 0.8333, 0.1717], ["Ga", 0.5, 0.3333, 0.1717], ["Ga", 0.6667, 0.6667, 0.1717], ["Ga", 0.8333, 1.0, 0.1717], ["Ga", 0.6667, 0.1667, 0.1717], ["Ga", 0.8333, 0.5, 0.1717], ["Ga", 0.0, 0.8333, 0.1717], ["Ga", 1.0, 0.3333, 0.1717], ["N", 0.0, 0.5, 0.1858], ["N", 0.1667, 0.8333, 0.1858], ["N", 0.0, 0.0, 0.1858], ["N", 0.1667, 0.3333, 0.1858], ["N", 0.3333, 0.6667, 0.1858], ["N", 0.3333, 0.1667, 0.1858], ["N", 0.5, 0.5, 0.1858], ["N", 0.6667, 0.8333, 0.1858], ["N", 0.5, 0.0, 0.1858], ["N", 0.6667, 0.3333, 0.1858], ["N", 0.8333, 0.6667, 0.1858], ["N", 0.8333, 0.1667, 0.1858], ["Ga", 0.0, 0.5, 0.229], ["Ga", 0.1667, 0.8333, 0.229], ["Ga", 0.0, 0.0, 0.229], ["Ga", 0.1667, 0.3333, 0.229], ["Ga", 0.3333, 0.6667, 0.229], ["Ga", 0.3333, 0.1667, 0.229], ["Ga", 0.5, 0.5, 0.229], ["Ga", 0.6667, 0.8333, 0.229], ["Ga", 0.5, 0.0, 0.229], ["Ga", 0.6667, 0.3333, 0.229], ["Ga", 0.8333, 0.6667, 0.229], ["Ga", 0.8333, 0.1667, 0.229], ["N", 0.1667, 0.6667, 0.2431], ["N", 0.3333, 1.0, 0.2431], ["N", 0.1667, 0.1667, 0.2431], ["N", 0.3333, 0.5, 0.2431], ["N", 0.5, 0.8333, 0.2431], ["N", 0.5, 0.3333, 0.2431], ["N", 0.6667, 0.6667, 0.2431], ["N", 0.8333, 1.0, 0.2431], ["N", 0.6667, 0.1667, 0.2431], ["N", 0.8333, 0.5, 0.2431], ["N", 0.0, 0.8333, 0.2431], ["N", 1.0, 0.3333, 0.2431], ["H", 0.3333, 1.0, 0.2656], ["H", 0.1667, 0.1667, 0.2656], ["H", 0.3333, 0.5, 0.2656], ["H", 0.5, 0.8333, 0.2656], ["H", 0.6667, 0.6667, 0.2656], ["H", 0.6667, 0.1667, 0.2656], ["H", 0.8333, 0.5, 0.2656], ["H", 0.0, 0.8333, 0.2656], ["H", 1.0, 0.3333, 0.2656], ["O", 0.0154, 0.9798, 0.6593], ["O", 0.778, 0.8407, 0.7024], ["O", 0.3638, 0.8296, 0.8089], ["O", 0.8753, 0.4125, 0.8104], ["O", 0.0393, 0.0383, 0.9599], ["Al", 0.1563, 0.2211, 0.7209], ["O", 0.6993, 0.0405, 0.7114], ["O", 0.2193, 0.576, 0.7037], ["O", 0.5529, 0.0598, 0.6613], ["O", 0.8606, 0.3816, 0.9168], ["O", 0.6433, 0.3329, 0.9571], ["Al", 0.0173, 0.399, 0.823], ["N", 0.7496, 0.5601, 0.7085], ["O", 0.7285, 0.3146, 0.8639], ["Al", 0.0952, 0.76, 0.8549], ["O", 0.19, 0.5216, 0.8122], ["Ti", 0.3422, 0.523, 0.6802], ["Al", 0.636, 0.9655, 0.7461], ["Ti", 0.3461, 0.0051, 0.9348], ["O", 0.3288, 0.7003, 0.86], ["Al", 0.9266, 0.6792, 0.7274], ["O", 0.5944, 0.7989, 0.7553], ["O", 0.0157, 0.2538, 0.805], ["O", 0.369, 0.658, 0.9612], ["O", 0.3366, 0.1649, 0.9608], ["O", 0.0191, 0.8474, 0.7132], ["O", 0.6665, 0.8274, 0.6569], ["O", 0.0019, 0.531, 0.6549], ["Al", 0.4265, 0.8397, 0.8847], ["Ti", 0.6838, 0.6827, 0.6839], ["O", 0.2173, 0.5301, 0.9144], ["O", 0.4845, 0.5271, 0.6571], ["Ti", 0.8609, 0.2593, 0.7345], ["Al", 0.4033, 0.9833, 0.8309], ["O", 0.204, 0.7578, 0.7548], ["O", 0.8059, 0.2013, 0.9626], ["Ti", 0.6878, 0.7234, 0.8258], ["O", 0.4945, 0.9916, 0.756], ["O", 0.323, 0.1472, 0.6599], ["Al", 0.6537, 0.4368, 0.858], ["O", 0.0558, 0.569, 0.9585], ["O", 0.6519, 0.8745, 0.9573], ["O", 0.3285, 0.3602, 0.8023], ["Ti", 0.9771, 0.858, 0.9415], ["Ti", 0.5028, 0.3437, 0.9312], ["O", 0.8471, 0.7447, 0.9653], ["O", 0.5399, 0.813, 0.908], ["O", 0.8129, 0.9052, 0.8079], ["O", 0.5646, 0.4231, 0.8957], ["Ti", 0.3497, 0.3293, 0.8724], ["Ti", 0.5865, 0.1617, 0.7801], ["Al", 0.7538, 0.9714, 0.682], ["Al", 0.8473, 0.7464, 0.8851], ["Al", 0.1659, 0.007, 0.8756], ["O", 0.9984, 0.2113, 0.7104], ["Ti", 0.6598, 0.4296, 0.7408], ["O", 0.4987, 0.6353, 0.7053], ["O", 0.4717, 0.9747, 0.9617], ["O", 0.6889, 0.3548, 0.6568], ["Al", 0.3533, 0.6716, 0.8218], ["O", 0.6176, 0.1195, 0.8164], ["N", 0.3156, 0.3201, 0.9165], ["Al", 0.1526, 0.6529, 0.6764], ["O", 0.1711, 0.821, 0.6625], ["O", 0.1556, 0.236, 0.758], ["O", 0.1992, 0.1645, 0.8621], ["Al", 0.638, 0.2097, 0.6832], ["N", 0.3723, 0.0655, 0.7967], ["O", 0.0149, 0.6121, 0.706], ["O", 0.1589, 0.8524, 0.9588], ["Al", 0.3751, 0.2376, 0.6931], ["Al", 0.1963, 0.1698, 0.9415], ["Al", 0.3315, 0.8977, 0.7758], ["O", 0.3034, 0.6521, 0.6565], ["O", 0.0252, 0.4082, 0.8618], ["Ti", 0.1241, 0.6894, 0.9286], ["O", 0.7258, 0.0831, 0.9098], ["Ti", 0.8982, 0.455, 0.8818], ["N", 0.2986, 0.547, 0.7585], ["O", 0.8111, 0.106, 0.8446], ["O", 0.4843, 0.4797, 0.9572], ["Ti", 0.7166, 0.2168, 0.9327], ["O", 0.0084, 0.8521, 0.8671], ["N", 0.835, 0.3197, 0.6958], ["O", 0.3095, 0.3561, 0.7015], ["O", 0.1772, 0.3188, 0.9614], ["O", 0.8179, 0.5705, 0.8765], ["N", 0.3198, 0.8375, 0.9171], ["Ti", 0.8682, 0.5695, 0.8031], ["O", 0.254, 0.9276, 0.8559], ["Ti", 0.1241, 0.9511, 0.6837], ["O", 0.5685, 0.3214, 0.7819], ["Ti", 0.8441, 0.0799, 0.8076], ["O", 0.2178, 0.1048, 0.7109], ["Al", 0.7184, 0.9209, 0.9195], ["O", 0.8475, 0.8697, 0.9133], ["O", 0.1397, 0.3627, 0.6593], ["Ti", 0.3063, 0.4662, 0.9388], ["Ti", 0.4846, 0.6203, 0.7471], ["O", 0.7147, 0.2855, 0.7483], ["O", 0.7108, 0.7461, 0.8645], ["O", 0.0079, 0.4107, 0.7512], ["O", 0.8492, 0.5876, 0.7608], ["Al", 0.4692, 0.8231, 0.944], ["Al", 0.9725, 0.2808, 0.6776], ["O", 0.5379, 0.2685, 0.7069], ["Ti", 0.1976, 0.3733, 0.7835], ["O", 0.303, 0.4547, 0.8636], ["Al", 0.6783, 0.1391, 0.8543], ["O", 0.5484, 0.4973, 0.7506], ["O", 0.7687, 0.1008, 0.7688], ["O", 0.1855, 0.0258, 0.9152], ["O", 0.8529, 0.1264, 0.6579], ["O", 0.9814, 0.7264, 0.9176], ["O", 0.496, 0.1577, 0.9179], ["O", 0.5121, 0.9914, 0.8625], ["N", 0.4767, 0.3032, 0.8447], ["O", 0.5112, 0.6758, 0.8155], ["Al", 0.202, 0.5313, 0.8756], ["O", 0.0881, 0.6357, 0.8828], ["Ti", 0.8405, 0.4989, 0.6796], ["Ti", 0.1656, 0.584, 0.7422], ["Ti", 0.4139, 0.2559, 0.8075], ["O", 0.8046, 0.6455, 0.6571], ["O", 0.0332, 0.6933, 0.8203], ["N", 0.721, 0.5678, 0.8231]]}, "structure_after_r2scan": {"lattice_angstrom": [[9.567, 5.524, 0.0], [-9.567, 5.524, 0.0], [0.0, 0.0, 45.369]], "sites_fractional": [["Ga", 0.0011, 0.4972, 0.6154], ["Ga", 0.1693, 0.8319, 0.6201], ["Ga", 0.0021, 0.9981, 0.6199], ["Ga", 0.1675, 0.3357, 0.6183], ["Ga", 0.3343, 0.6683, 0.6173], ["Ga", 0.3354, 0.1666, 0.6198], ["Ga", 0.4996, 0.5018, 0.6167], ["Ga", 0.666, 0.8321, 0.6179], ["Ga", 0.5074, 0.0083, 0.6234], ["Ga", 0.6685, 0.3354, 0.6163], ["Ga", 0.8329, 0.6671, 0.6171], ["Ga", 0.8323, 0.1579, 0.6175], ["N", 0.1667, 0.6675, 0.6038], ["N", 0.3365, 0.9988, 0.6062], ["N", 0.1675, 0.1671, 0.6056], ["N", 0.3325, 0.5008, 0.6032], ["N", 0.5013, 0.8389, 0.6056], ["N", 0.4996, 0.3341, 0.6043], ["N", 0.6669, 0.667, 0.6034], ["N", 0.8361, 0.9951, 0.6038], ["N", 0.6703, 0.1678, 0.6043], ["N", 0.836, 0.502, 0.6032], ["N", 0.0037, 0.833, 0.605], ["N", 0.9977, 0.3282, 0.6037], ["Ga", 0.167, 0.6678, 0.561], ["Ga", 0.3345, 0.9995, 0.5626], ["Ga", 0.1667, 0.1666, 0.5621], ["Ga", 0.3328, 0.5, 0.5608], ["Ga", 0.5004, 0.8353, 0.5621], ["Ga", 0.4992, 0.3331, 0.5612], ["Ga", 0.6667, 0.667, 0.5608], ["Ga", 0.8342, 0.9992, 0.5611], ["Ga", 0.6666, 0.1658, 0.5615], ["Ga", 0.8335, 0.5004, 0.5606], ["Ga", 0.0012, 0.8337, 0.5617], ["Ga", 0.9996, 0.332, 0.5609], ["N", 0.0, 0.5, 0.5471], ["N", 0.1667, 0.8333, 0.5471], ["N", 0.0, 0.0, 0.5471], ["N", 0.1667, 0.3333, 0.5471], ["N", 0.3333, 0.6667, 0.5471], ["N", 0.3333, 0.1667, 0.5471], ["N", 0.5, 0.5, 0.5471], ["N", 0.6667, 0.8333, 0.5471], ["N", 0.5, 0.0, 0.5471], ["N", 0.6667, 0.3333, 0.5471], ["N", 0.8333, 0.6667, 0.5471], ["N", 0.8333, 0.1667, 0.5471], ["Ga", 0.0, 0.5, 0.5039], ["Ga", 0.1667, 0.8333, 0.5039], ["Ga", 0.0, 0.0, 0.5039], ["Ga", 0.1667, 0.3333, 0.5039], ["Ga", 0.3333, 0.6667, 0.5039], ["Ga", 0.3333, 0.1667, 0.5039], ["Ga", 0.5, 0.5, 0.5039], ["Ga", 0.6667, 0.8333, 0.5039], ["Ga", 0.5, 0.0, 0.5039], ["Ga", 0.6667, 0.3333, 0.5039], ["Ga", 0.8333, 0.6667, 0.5039], ["Ga", 0.8333, 0.1667, 0.5039], ["N", 0.1667, 0.6667, 0.4898], ["N", 0.3333, 1.0, 0.4898], ["N", 0.1667, 0.1667, 0.4898], ["N", 0.3333, 0.5, 0.4898], ["N", 0.5, 0.8333, 0.4898], ["N", 0.5, 0.3333, 0.4898], ["N", 0.6667, 0.6667, 0.4898], ["N", 0.8333, 1.0, 0.4898], ["N", 0.6667, 0.1667, 0.4898], ["N", 0.8333, 0.5, 0.4898], ["N", 0.0, 0.8333, 0.4898], ["N", 1.0, 0.3333, 0.4898], ["Ga", 0.1667, 0.6667, 0.4467], ["Ga", 0.3333, 1.0, 0.4467], ["Ga", 0.1667, 0.1667, 0.4467], ["Ga", 0.3333, 0.5, 0.4467], ["Ga", 0.5, 0.8333, 0.4467], ["Ga", 0.5, 0.3333, 0.4467], ["Ga", 0.6667, 0.6667, 0.4467], ["Ga", 0.8333, 1.0, 0.4467], ["Ga", 0.6667, 0.1667, 0.4467], ["Ga", 0.8333, 0.5, 0.4467], ["Ga", 0.0, 0.8333, 0.4467], ["Ga", 1.0, 0.3333, 0.4467], ["N", 0.0, 0.5, 0.4326], ["N", 0.1667, 0.8333, 0.4326], ["N", 0.0, 0.0, 0.4326], ["N", 0.1667, 0.3333, 0.4326], ["N", 0.3333, 0.6667, 0.4326], ["N", 0.3333, 0.1667, 0.4326], ["N", 0.5, 0.5, 0.4326], ["N", 0.6667, 0.8333, 0.4326], ["N", 0.5, 0.0, 0.4326], ["N", 0.6667, 0.3333, 0.4326], ["N", 0.8333, 0.6667, 0.4326], ["N", 0.8333, 0.1667, 0.4326], ["Ga", 0.0, 0.5, 0.3895], ["Ga", 0.1667, 0.8333, 0.3895], ["Ga", 0.0, 0.0, 0.3895], ["Ga", 0.1667, 0.3333, 0.3895], ["Ga", 0.3333, 0.6667, 0.3895], ["Ga", 0.3333, 0.1667, 0.3895], ["Ga", 0.5, 0.5, 0.3895], ["Ga", 0.6667, 0.8333, 0.3895], ["Ga", 0.5, 0.0, 0.3895], ["Ga", 0.6667, 0.3333, 0.3895], ["Ga", 0.8333, 0.6667, 0.3895], ["Ga", 0.8333, 0.1667, 0.3895], ["N", 0.1667, 0.6667, 0.3753], ["N", 0.3333, 1.0, 0.3753], ["N", 0.1667, 0.1667, 0.3753], ["N", 0.3333, 0.5, 0.3753], ["N", 0.5, 0.8333, 0.3753], ["N", 0.5, 0.3333, 0.3753], ["N", 0.6667, 0.6667, 0.3753], ["N", 0.8333, 1.0, 0.3753], ["N", 0.6667, 0.1667, 0.3753], ["N", 0.8333, 0.5, 0.3753], ["N", 0.0, 0.8333, 0.3753], ["N", 1.0, 0.3333, 0.3753], ["H", 0.3333, 1.0, 0.3529], ["H", 0.1667, 0.1667, 0.3529], ["H", 0.3333, 0.5, 0.3529], ["H", 0.5, 0.8333, 0.3529], ["H", 0.6667, 0.6667, 0.3529], ["H", 0.6667, 0.1667, 0.3529], ["H", 0.8333, 0.5, 0.3529], ["H", 0.0, 0.8333, 0.3529], ["H", 1.0, 0.3333, 0.3529], ["Ga", 0.0052, 0.5076, 0.9973], ["Ga", 0.1648, 0.8334, 0.0], ["Ga", 0.0022, 0.0031, 0.0014], ["Ga", 0.164, 0.3296, 0.0021], ["Ga", 0.3353, 0.6624, 0.0016], ["Ga", 0.3341, 0.1657, 0.002], ["Ga", 0.4982, 0.4971, 0.9985], ["Ga", 0.6672, 0.8361, 0.9963], ["Ga", 0.4963, 0.9964, 0.0019], ["Ga", 0.6638, 0.332, 0.9978], ["Ga", 0.8309, 0.6723, 0.0022], ["Ga", 0.8283, 0.1672, 1.0], ["N", 0.1701, 0.6693, 0.014], ["N", 0.3305, 0.998, 0.0151], ["N", 0.1676, 0.1665, 0.0157], ["N", 0.3322, 0.4947, 0.0148], ["N", 0.502, 0.8321, 0.0145], ["N", 0.5014, 0.3342, 0.014], ["N", 0.6589, 0.6666, 0.0136], ["N", 0.8327, 0.0012, 0.0128], ["N", 0.6622, 0.1669, 0.0144], ["N", 0.8336, 0.5018, 0.0117], ["N", 0.0021, 0.8364, 0.0156], ["N", 0.9977, 0.3362, 0.0127], ["Ga", 0.1672, 0.6673, 0.057], ["Ga", 0.3326, 0.9993, 0.0576], ["Ga", 0.1669, 0.1665, 0.058], ["Ga", 0.334, 0.4994, 0.0574], ["Ga", 0.501, 0.8331, 0.0571], ["Ga", 0.5008, 0.3342, 0.0569], ["Ga", 0.6643, 0.6669, 0.0567], ["Ga", 0.8323, 0.9993, 0.0565], ["Ga", 0.6657, 0.1671, 0.0572], ["Ga", 0.8334, 0.4997, 0.0562], ["Ga", 0.0011, 0.8342, 0.0578], ["Ga", 0.9995, 0.3342, 0.0566], ["N", 0.0, 0.5, 0.0714], ["N", 0.1667, 0.8333, 0.0714], ["N", 0.0, 0.0, 0.0714], ["N", 0.1667, 0.3333, 0.0714], ["N", 0.3333, 0.6667, 0.0714], ["N", 0.3333, 0.1667, 0.0714], ["N", 0.5, 0.5, 0.0714], ["N", 0.6667, 0.8333, 0.0714], ["N", 0.5, 0.0, 0.0714], ["N", 0.6667, 0.3333, 0.0714], ["N", 0.8333, 0.6667, 0.0714], ["N", 0.8333, 0.1667, 0.0714], ["Ga", 0.0, 0.5, 0.1145], ["Ga", 0.1667, 0.8333, 0.1145], ["Ga", 0.0, 0.0, 0.1145], ["Ga", 0.1667, 0.3333, 0.1145], ["Ga", 0.3333, 0.6667, 0.1145], ["Ga", 0.3333, 0.1667, 0.1145], ["Ga", 0.5, 0.5, 0.1145], ["Ga", 0.6667, 0.8333, 0.1145], ["Ga", 0.5, 0.0, 0.1145], ["Ga", 0.6667, 0.3333, 0.1145], ["Ga", 0.8333, 0.6667, 0.1145], ["Ga", 0.8333, 0.1667, 0.1145], ["N", 0.1667, 0.6667, 0.1286], ["N", 0.3333, 1.0, 0.1286], ["N", 0.1667, 0.1667, 0.1286], ["N", 0.3333, 0.5, 0.1286], ["N", 0.5, 0.8333, 0.1286], ["N", 0.5, 0.3333, 0.1286], ["N", 0.6667, 0.6667, 0.1286], ["N", 0.8333, 1.0, 0.1286], ["N", 0.6667, 0.1667, 0.1286], ["N", 0.8333, 0.5, 0.1286], ["N", 0.0, 0.8333, 0.1286], ["N", 1.0, 0.3333, 0.1286], ["Ga", 0.1667, 0.6667, 0.1717], ["Ga", 0.3333, 1.0, 0.1717], ["Ga", 0.1667, 0.1667, 0.1717], ["Ga", 0.3333, 0.5, 0.1717], ["Ga", 0.5, 0.8333, 0.1717], ["Ga", 0.5, 0.3333, 0.1717], ["Ga", 0.6667, 0.6667, 0.1717], ["Ga", 0.8333, 1.0, 0.1717], ["Ga", 0.6667, 0.1667, 0.1717], ["Ga", 0.8333, 0.5, 0.1717], ["Ga", 0.0, 0.8333, 0.1717], ["Ga", 1.0, 0.3333, 0.1717], ["N", 0.0, 0.5, 0.1858], ["N", 0.1667, 0.8333, 0.1858], ["N", 0.0, 0.0, 0.1858], ["N", 0.1667, 0.3333, 0.1858], ["N", 0.3333, 0.6667, 0.1858], ["N", 0.3333, 0.1667, 0.1858], ["N", 0.5, 0.5, 0.1858], ["N", 0.6667, 0.8333, 0.1858], ["N", 0.5, 0.0, 0.1858], ["N", 0.6667, 0.3333, 0.1858], ["N", 0.8333, 0.6667, 0.1858], ["N", 0.8333, 0.1667, 0.1858], ["Ga", 0.0, 0.5, 0.229], ["Ga", 0.1667, 0.8333, 0.229], ["Ga", 0.0, 0.0, 0.229], ["Ga", 0.1667, 0.3333, 0.229], ["Ga", 0.3333, 0.6667, 0.229], ["Ga", 0.3333, 0.1667, 0.229], ["Ga", 0.5, 0.5, 0.229], ["Ga", 0.6667, 0.8333, 0.229], ["Ga", 0.5, 0.0, 0.229], ["Ga", 0.6667, 0.3333, 0.229], ["Ga", 0.8333, 0.6667, 0.229], ["Ga", 0.8333, 0.1667, 0.229], ["N", 0.1667, 0.6667, 0.2431], ["N", 0.3333, 1.0, 0.2431], ["N", 0.1667, 0.1667, 0.2431], ["N", 0.3333, 0.5, 0.2431], ["N", 0.5, 0.8333, 0.2431], ["N", 0.5, 0.3333, 0.2431], ["N", 0.6667, 0.6667, 0.2431], ["N", 0.8333, 1.0, 0.2431], ["N", 0.6667, 0.1667, 0.2431], ["N", 0.8333, 0.5, 0.2431], ["N", 0.0, 0.8333, 0.2431], ["N", 1.0, 0.3333, 0.2431], ["H", 0.3333, 1.0, 0.2656], ["H", 0.1667, 0.1667, 0.2656], ["H", 0.3333, 0.5, 0.2656], ["H", 0.5, 0.8333, 0.2656], ["H", 0.6667, 0.6667, 0.2656], ["H", 0.6667, 0.1667, 0.2656], ["H", 0.8333, 0.5, 0.2656], ["H", 0.0, 0.8333, 0.2656], ["H", 1.0, 0.3333, 0.2656], ["O", 0.0103, 0.9737, 0.6606], ["O", 0.7849, 0.8374, 0.7031], ["O", 0.3607, 0.8115, 0.81], ["O", 0.8628, 0.3816, 0.8112], ["O", 0.0334, 0.034, 0.9603], ["Al", 0.1515, 0.2199, 0.719], ["O", 0.7325, 0.0392, 0.7172], ["O", 0.2139, 0.5628, 0.7039], ["O", 0.5559, 0.0549, 0.6622], ["O", 0.8638, 0.3691, 0.9186], ["O", 0.6407, 0.3156, 0.957], ["Al", 0.0115, 0.3784, 0.8229], ["N", 0.7432, 0.5504, 0.7091], ["O", 0.7219, 0.289, 0.8675], ["Al", 0.0867, 0.739, 0.8554], ["O", 0.1831, 0.4994, 0.811], ["Ti", 0.3408, 0.5166, 0.6797], ["Al", 0.6451, 0.9468, 0.75], ["Ti", 0.3328, 0.988, 0.9349], ["O", 0.3082, 0.6706, 0.8601], ["Al", 0.921, 0.6639, 0.7285], ["O", 0.6011, 0.776, 0.7563], ["O", 0.0153, 0.2317, 0.8076], ["O", 0.3624, 0.6429, 0.9618], ["O", 0.3282, 0.1506, 0.9612], ["O", 0.0161, 0.8363, 0.7159], ["O", 0.6786, 0.8365, 0.6581], ["O", 0.0049, 0.4883, 0.6568], ["Al", 0.4021, 0.8086, 0.8853], ["Ti", 0.6822, 0.6822, 0.6847], ["O", 0.224, 0.5077, 0.9129], ["O", 0.4879, 0.531, 0.6567], ["Ti", 0.8584, 0.2512, 0.7306], ["Al", 0.4031, 0.9697, 0.832], ["O", 0.205, 0.7403, 0.7554], ["O", 0.791, 0.1719, 0.9607], ["Ti", 0.6782, 0.6947, 0.8278], ["O", 0.5, 0.9706, 0.758], ["O", 0.3379, 0.1546, 0.6594], ["Al", 0.6472, 0.409, 0.8584], ["O", 0.048, 0.5587, 0.9582], ["O", 0.6418, 0.8683, 0.9565], ["O", 0.3174, 0.3227, 0.8001], ["Ti", 0.9579, 0.8563, 0.9407], ["Ti", 0.4948, 0.3259, 0.9308], ["O", 0.8335, 0.752, 0.9666], ["O", 0.5231, 0.7936, 0.9085], ["O", 0.8152, 0.8715, 0.8114], ["O", 0.5596, 0.4013, 0.8956], ["Ti", 0.3446, 0.3035, 0.8718], ["Ti", 0.5959, 0.1378, 0.7838], ["Al", 0.7761, 0.9811, 0.6833], ["Al", 0.8386, 0.721, 0.8865], ["Al", 0.1537, 0.9853, 0.8754], ["O", 0.0072, 0.2289, 0.7062], ["Ti", 0.6548, 0.4017, 0.7421], ["O", 0.5016, 0.6273, 0.7057], ["O", 0.4514, 0.9535, 0.9624], ["O", 0.6792, 0.3538, 0.6566], ["Al", 0.3449, 0.6506, 0.8217], ["O", 0.5975, 0.1069, 0.8228], ["N", 0.3136, 0.3027, 0.9165], ["Al", 0.1492, 0.6409, 0.6769], ["O", 0.1603, 0.8074, 0.6627], ["O", 0.1293, 0.2123, 0.7562], ["O", 0.1871, 0.1438, 0.8628], ["Al", 0.6302, 0.2107, 0.6819], ["N", 0.3692, 0.0451, 0.7963], ["O", 0.0052, 0.6045, 0.7036], ["O", 0.1436, 0.8417, 0.9588], ["Al", 0.3727, 0.232, 0.6935], ["Al", 0.1904, 0.158, 0.9414], ["Al", 0.3334, 0.8793, 0.7764], ["O", 0.3059, 0.6532, 0.6574], ["O", 0.0256, 0.3957, 0.8619], ["Ti", 0.1017, 0.6821, 0.9289], ["O", 0.7097, 0.0716, 0.9048], ["Ti", 0.8945, 0.4367, 0.8825], ["N", 0.3015, 0.5247, 0.7588], ["O", 0.7952, 0.0729, 0.8458], ["O", 0.485, 0.4688, 0.9572], ["Ti", 0.7113, 0.2095, 0.9319], ["O", 0.9973, 0.8288, 0.8677], ["N", 0.8211, 0.3153, 0.6961], ["O", 0.3135, 0.3532, 0.7026], ["O", 0.177, 0.3102, 0.9615], ["O", 0.8104, 0.5453, 0.8772], ["N", 0.3016, 0.8183, 0.9178], ["Ti", 0.8584, 0.5403, 0.8036], ["O", 0.2439, 0.9087, 0.8557], ["Ti", 0.113, 0.9358, 0.6855], ["O", 0.5772, 0.3013, 0.7829], ["Ti", 0.8488, 0.0489, 0.8111], ["O", 0.2103, 0.0985, 0.7094], ["Al", 0.702, 0.9106, 0.918], ["O", 0.8354, 0.8654, 0.9124], ["O", 0.16, 0.3645, 0.6585], ["Ti", 0.3094, 0.4537, 0.9388], ["Ti", 0.4872, 0.5983, 0.7472], ["O", 0.7139, 0.2569, 0.7501], ["O", 0.6958, 0.7102, 0.8669], ["O", 0.0081, 0.4007, 0.751], ["O", 0.8435, 0.5628, 0.7608], ["Al", 0.4559, 0.8072, 0.9442], ["Al", 0.9831, 0.3102, 0.6743], ["O", 0.5332, 0.2581, 0.7084], ["Ti", 0.1878, 0.3455, 0.7833], ["O", 0.3057, 0.4324, 0.8608], ["Al", 0.6689, 0.1059, 0.8615], ["O", 0.5411, 0.4665, 0.7514], ["O", 0.7479, 0.0644, 0.7789], ["O", 0.1713, 0.0083, 0.9153], ["O", 0.8608, 0.1394, 0.658], ["O", 0.9491, 0.7101, 0.9193], ["O", 0.4853, 0.1408, 0.9186], ["O", 0.4956, 0.9598, 0.8646], ["N", 0.4691, 0.2762, 0.8453], ["O", 0.5035, 0.6541, 0.8171], ["Al", 0.203, 0.4982, 0.8748], ["O", 0.0722, 0.6237, 0.8862], ["Ti", 0.8307, 0.5017, 0.68], ["Ti", 0.1702, 0.566, 0.7438], ["Ti", 0.4174, 0.2346, 0.8066], ["O", 0.8105, 0.6449, 0.6576], ["O", 0.0223, 0.6595, 0.822], ["N", 0.7127, 0.5397, 0.8238]]}, "definitions": "The barrier for holes is the channel's valence edge less the insulator's, and that for electrons is the insulator's conduction edge less the channel's. By our own rule, the glass's valence edge passes over one filled level for every 20 anions, which in oxides usually puts it 0.2 to 0.7 eV under the highest, and with nitrogen can put it further. Its conduction edge passes over up to as many empty levels that are spread over fewer than ten atoms.", "run_times": ["r²SCAN and HSE06 on the channel's crystal (4 atoms): 11 s on 16 vCPUs (Intel Xeon).", "melt, quench and vibrations of the glass with PET-MAD, 6 runs (112 atoms): 2,227 to 2,305 s each on 4 vCPUs (AMD EPYC).", "r²SCAN relaxation of the glass in the DFT code, 6 runs (112 atoms): 220 to 938 s each on 16 vCPUs (AMD EPYC).", "levels of the glass in the DFT code, once with HSE06 and twice with dielectric-dependent PBE0, 6 runs (112 atoms): 280 to 652 s each on 16 vCPUs (AMD EPYC).", "melt and quench of the insulator on the channel with PET-MAD, 10 runs (294 atoms): 1,378 to 2,989 s each on 16 vCPUs (AMD EPYC).", "r²SCAN relaxation of the stack in the DFT code, 10 runs (384 atoms): 382 to 1,257 s each on 16 vCPUs (AMD EPYC, Intel Xeon)."]}